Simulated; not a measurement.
{"conductor": "Cu (fcc)", "boundary": "Σ89 (850)[001] symmetric tilt boundary", "disorientation_deg": 26.0, "series": ["The resistance of grain boundaries in Cu (fcc): symmetric tilt about [001]", "The resistance of the Σ89 (850)[001] symmetric tilt boundary in cubic conductors"], "method": "Landauer transmission at zero bias between two semi-infinite perfect crystals, from plane-wave PAW DFT in our DFT code, in r²SCAN, PBEsol and LAK (the meta-GGA of Lebeda, Aschebrock and Kümmel), all on one structure. The junction's potential comes from a slab of 261 atoms, with about 15 Å or more of each crystal, k-points that span 38 Å or more, a Gaussian smearing of 0.1 eV and no search for lower electronic states. Each crystal's potential comes from a bulk run of its own. The plane waves fade out smoothly around 450 eV in r²SCAN, 360 eV in PBEsol and 570 eV in LAK. The conductance per area, G, is averaged over the electrons' energies at 300 K, with the atoms at rest, and is summed over 468 inequivalent k-points in r²SCAN, which the program refined. With G₁ and G₂ the perfect crystals' ballistic conductances, the specific resistance is 1/G − (1/G₁ + 1/G₂)/2, a formula that takes the arriving electrons' directions to be randomised. 1 fΩ m² is 10⁻¹⁵ Ω m². In r²SCAN, PBEsol and LAK we left out the program's second self-consistent run, at 300 K and on refined k-points.", "structure_found_by": "The clean boundary is flat, ordered and at 0 K. 993 trials on interatomic potentials, ranked by the learned potential PET-MAD, proposed its forms. r²SCAN relaxed the best in a periodic bicrystal, whose boundaries are about 14 Å apart, and this is the lowest that ended soundly, or the simplest that ties with it. It was then set between two perfect crystals at r²SCAN's lattice, which were held at the offset of that bicrystal's grains, and r²SCAN relaxed the 20 Å between them again, in a slab with about 7 Å or more of each.", "tests": "On 15 ordered grain boundaries in 11 conductors, 25 Å of each crystal in the slab changed the resistance by at most 0.5%. Relaxing a region about 10 Å thicker around each of those boundaries changed its resistance by at most 2%. As a second code, SIESTA with TBtrans repeated 200 of our smaller ordered boundaries in PBEsol, on the same structures and by the same formula. Of those, 95 had a guest, and 183 were drawn at random. It gave no result on 2 more. Our DFT code's whole resistance differed from SIESTA's by a median 1.3%, and by at most 20%.", "lab_check": "This method missed its lab check. As a share of what measured polycrystals show for each boundary crossed, which is itself uncertain by up to twofold, the median resistance of clean coincidence boundaries was about 90% in Al, 20% in Cu and 20% in Ni. Against less certain measurements it was about 50% in Au and 80% in Mo. Aluminium's coherent twin resisted 9 times as much as in its one measurement, in each of two programs. Earlier studies by this method missed too, as real boundaries in bulk metals resisted more than the calculated ones.", "results": {"r²SCAN": {"specific_resistance_fOhm_m2": 0.128, "conductance_per_fOhm_m2": 1.014, "perfect_crystal's_ballistic_conductance_per_fOhm_m2": 1.17, "percent_of_channels_reflected": 13.0, "program's_estimate_of_the_k_sum's_error_in_the_conductance_percent": 0.6}, "PBEsol": {"specific_resistance_fOhm_m2": 0.126, "conductance_per_fOhm_m2": 1.016, "perfect_crystal's_ballistic_conductance_per_fOhm_m2": 1.17, "percent_of_channels_reflected": 12.8, "program's_estimate_of_the_k_sum's_error_in_the_conductance_percent": 0.5}, "LAK": {"specific_resistance_fOhm_m2": 0.132, "conductance_per_fOhm_m2": 1.009, "perfect_crystal's_ballistic_conductance_per_fOhm_m2": 1.16, "percent_of_channels_reflected": 13.3, "program's_estimate_of_the_k_sum's_error_in_the_conductance_percent": 0.6}}, "range_across_methods_as_percent_of_their_mean": 4.3, "resistivity_that_one_such_boundary_across_a_line_every_10_nm_would_add_uOhm_cm": {"r²SCAN": 1.28, "PBEsol": 1.26, "LAK": 1.32}, "the_boundary": {"about": "In r²SCAN, for the clean boundary in the periodic bicrystal. A bond joins atoms within 3.05 Å. An atom is disturbed if its neighbours lie, as a root mean square, over a tenth of the shortest bond from their places in either grain.", "lattice_constants_A": [3.576, 3.576, 3.576], "energy_J_m2": 0.908, "excess_volume_A3_per_A2": 0.27, "repeat's_area_A2": 60.3, "the_boundary's_plane_is": "no mirror or glide plane", "disturbed_atoms_per_nm2": 33.2, "net_bonds_missing_per_nm2": 14.9, "shortest_distances_A": {"bicrystal": {"Cu–Cu": 2.26}, "bulk": {"Cu–Cu": 2.53}}}, "its_electrons": {"method": "r²SCAN", "percent_reflected_at_0.15_eV_below_the_Fermi_level_at_it_and_0.15_eV_above": [12, 13, 14], "least_and_most_Bader_charge_e": {"between_the_crystals": {"Cu": [-0.08, 0.06]}, "in_the_lower_crystal": {"Cu": 0.0}}}, "structure": {"repeat_in_the_plane_A": [[3.5757, 0.0, 0.0], [-1.7878, 16.8663, 0.0]], "lower_crystal": {"fills_the_heights_below_A": 3.764, "vectors_A": [[-3.5757, 0.0, 0.0], [-1.7878, -16.8663, 0.0], [1.7878, 6.4433, 0.1895]], "atoms_A": [["Cu", 0.0, 12.973, 6.89]]}, "atoms_between_A": [["Cu", 0.0, 11.079, 3.855], ["Cu", 0.0, 0.651, 4.054], ["Cu", 1.788, 7.103, 4.23], ["Cu", 0.0, 13.541, 4.428], ["Cu", 0.0, 3.112, 4.61], ["Cu", 1.788, 9.565, 4.803], ["Cu", 0.0, 16.003, 5.0], ["Cu", 0.0, 5.588, 5.166], ["Cu", 1.788, 12.026, 5.38], ["Cu", 1.788, 1.591, 5.582], ["Cu", 0.0, 8.049, 5.754], ["Cu", 1.788, 14.487, 5.946], ["Cu", 1.788, 4.062, 6.108], ["Cu", 0.0, 10.511, 6.319], ["Cu", 0.0, 0.076, 6.535], ["Cu", 1.788, 6.536, 6.691], ["Cu", 0.0, 12.968, 6.901], ["Cu", 0.0, 2.534, 7.08], ["Cu", 1.788, 8.996, 7.267], ["Cu", 0.0, 15.435, 7.467], ["Cu", 0.0, 5.025, 7.595], ["Cu", 1.788, 11.456, 7.853], ["Cu", 1.788, 1.008, 8.075], ["Cu", 0.0, 7.478, 8.226], ["Cu", 1.788, 13.915, 8.405], ["Cu", 1.788, 3.49, 8.54], ["Cu", 0.0, 9.949, 8.772], ["Cu", 1.788, 16.372, 9.032], ["Cu", 1.788, 5.974, 9.154], ["Cu", 0.0, 12.392, 9.382], ["Cu", 0.0, 1.94, 9.555], ["Cu", 1.788, 8.422, 9.726], ["Cu", 0.0, 14.877, 9.901], ["Cu", 0.0, 4.471, 9.985], ["Cu", 1.788, 10.9, 10.35], ["Cu", 1.788, 0.412, 10.62], ["Cu", 0.0, 6.884, 10.728], ["Cu", 1.788, 13.343, 10.856], ["Cu", 1.788, 2.894, 10.941], ["Cu", 0.0, 9.412, 11.18], ["Cu", 1.788, 15.822, 11.583], ["Cu", 1.788, 5.401, 11.67], ["Cu", 0.0, 11.83, 11.927], ["Cu", 0.0, 1.351, 12.091], ["Cu", 1.788, 7.829, 12.161], ["Cu", 0.0, 14.328, 12.237], ["Cu", 0.0, 3.878, 12.263], ["Cu", 1.788, 10.399, 12.945], ["Cu", 1.788, 12.893, 13.34], ["Cu", 0.0, 16.662, 13.374], ["Cu", 1.788, 2.463, 13.375], ["Cu", 0.0, 6.246, 13.39], ["Cu", 0.0, 8.843, 13.451], ["Cu", 0.0, 14.122, 14.517], ["Cu", 0.0, 3.764, 14.513], ["Cu", 0.0, 11.513, 14.605], ["Cu", 0.0, 1.24, 14.642], ["Cu", 1.788, 7.722, 14.648], ["Cu", 1.788, 5.274, 15.079], ["Cu", 1.788, 15.662, 15.108], ["Cu", 0.0, 9.214, 15.705], ["Cu", 1.788, 2.748, 15.822], ["Cu", 1.788, 13.126, 15.837], ["Cu", 0.0, 6.716, 16.055], ["Cu", 1.788, 0.249, 16.102], ["Cu", 1.788, 10.718, 16.359], ["Cu", 0.0, 4.304, 16.791], ["Cu", 0.0, 14.702, 16.821], ["Cu", 1.788, 8.243, 17.095], ["Cu", 0.0, 1.767, 17.188], ["Cu", 0.0, 12.198, 17.294], ["Cu", 1.788, 5.795, 17.62], ["Cu", 1.788, 16.197, 17.689], ["Cu", 0.0, 9.79, 18.029], ["Cu", 1.788, 3.31, 18.226], ["Cu", 1.788, 13.731, 18.298], ["Cu", 0.0, 7.299, 18.563], ["Cu", 1.788, 0.827, 18.664], ["Cu", 1.788, 11.292, 18.882], ["Cu", 0.0, 4.845, 19.177], ["Cu", 0.0, 15.254, 19.258], ["Cu", 1.788, 8.83, 19.521], ["Cu", 0.0, 2.352, 19.669], ["Cu", 0.0, 12.795, 19.811], ["Cu", 1.788, 6.36, 20.08], ["Cu", 1.788, 16.761, 20.2], ["Cu", 0.0, 10.35, 20.45], ["Cu", 1.788, 3.884, 20.657], ["Cu", 1.788, 14.309, 20.781], ["Cu", 0.0, 7.878, 21.017], ["Cu", 1.788, 1.409, 21.163], ["Cu", 1.788, 11.861, 21.36], ["Cu", 0.0, 5.41, 21.6], ["Cu", 0.0, 15.823, 21.737], ["Cu", 1.788, 9.399, 21.965], ["Cu", 0.0, 2.932, 22.137], ["Cu", 0.0, 13.369, 22.305], ["Cu", 1.788, 6.932, 22.525], ["Cu", 0.0, 0.473, 22.692], ["Cu", 0.0, 10.914, 22.9], ["Cu", 1.788, 4.458, 23.1], ["Cu", 1.788, 14.881, 23.266], ["Cu", 0.0, 8.445, 23.473]], "upper_crystal": {"fills_the_heights_above_A": 23.556, "vectors_A": [[3.5757, 0.0, 0.0], [1.7878, 16.8663, 0.0], [-1.7878, -6.4433, 0.1895]], "atoms_A": [["Cu", 1.788, 3.893, 20.618]]}}, "run_times": ["r²SCAN relaxation between two leads, in our DFT code (177 atoms): 361 s on 32 vCPUs (AMD EPYC).", "r²SCAN transmission in our DFT code (261 atoms): 3,656 s on 32 vCPUs (AMD EPYC).", "PBEsol transmission in our DFT code (261 atoms): 8,587 s on 32 vCPUs (AMD EPYC 9755).", "LAK transmission in our DFT code, in which at least one calculation stopped for want of memory (261 atoms): 2,010 s on 32 vCPUs (Intel Xeon).", "LAK transmission in our DFT code (261 atoms): 350 s on one H100."]}